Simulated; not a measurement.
{"formula": "Sn", "space_group": "Pm-3m", "property": "relaxed structure and formation energy", "method": {"name": "r²SCAN", "program": "dft", "known_error": "On elements in our tests, it missed measured volumes by 1.5% on average. Its competing phases and elements may have used any of our builds. Put on one zero, their energies agreed within 0.13 meV per atom in nine of ten, but about one magnetic run in fifty ended in another state."}, "notes": ["The values with spin–orbit coupling rest on a further run, with no atom moved. All the others leave it out.", "The hull is built from a list of measured and predicted phases of these elements, in the same method. Most of those were relaxed by a learned potential and then loosely by DFT, which in a few left the potential's cell as it was.", "The states at the Fermi level are averaged over about 0.1 eV.", "The formation energy is relative to grey Sn.", "r²SCAN puts grey tin, the reference for Sn, about 0.1 eV per atom too far below white tin, the metal (against the real difference in Mehl et al., arXiv:2010.07168). So a metal's formation energy can be about 0.1 eV too high for each Sn atom, as our fit to measured intermetallics also finds, with a wide scatter. That changes its energy above the hull only where elemental Sn is a competing phase."], "values": {"formation_energy_eV_per_atom": 0.142, "energy_above_hull_meV_per_atom": 142, "cohesive_energy_eV_per_atom": 3.12, "band_gap_eV": 0.0, "states_at_fermi_level_per_eV_per_atom": 0.55, "unenhanced_sommerfeld_coefficient_mJ_per_K2_per_mol_of_atoms": 1.29, "density_g_per_cm3": 6.91, "volume_Å3_per_atom": 28.53, "magnetic_order": "none", "formation_energy_with_spin_orbit_eV_per_atom": 0.14, "band_gap_with_spin_orbit_eV": 0.0, "states_at_fermi_level_with_spin_orbit_per_eV_per_atom": 0.47, "dimensions_of_bonding": 3, "is_polar": false, "nearest_neighbours_Å": {"Sn–Sn": 3.06}, "neighbours": {"Sn": "6 Sn at 3.06 Å [octahedron]"}}, "measured": ["Measured on Sn (white, I41/amd): Sommerfeld coefficient 1.75 mJ/(K²·mol of atoms).", "Measured on Sn (I41/amd): Sommerfeld coefficient 1.78 mJ/(K² mol of atoms) (from the heat capacity).", "Measured on Sn (I41/amd): Sommerfeld coefficient 1.84 mJ/(K²·mol of atoms) (low-temperature linear term, rough value).", "Measured on Sn (α (gray tin), Fd-3m): band gap 0.0 eV (zero-gap).", "Measured on Sn (α, Fd-3m): band gap 0.0 eV (0 K).", "Measured on Sn (phase not stated): cohesive energy 301 kJ/mol (atomization enthalpy at 0 K).", "Measured on Sn (I41/amd): cohesive energy 303 kJ/mol (atomisation enthalpy).", "Measured on Sn (I41/amd): cohesive energy 3.12 eV per atom (heats of formation).", "Measured on Sn (white, tetragonal, I41/amd): density 7.31 g/cm³ (298 K).", "Measured on Sn (white tin (β, body-centred tetragonal), I41/amd): density 7.3 g/cm³.", "Measured on Sn (white tin, I41/amd): density 7.3 g/cm³ (293 K).", "Measured on Sn (grey, Fd-3m): formation enthalpy -2.1 kJ/mol (298 K).", "Measured on Sn (grey tin, Fd-3m): formation enthalpy -2.197 kJ/mol (298.15 K).", "Measured on Sn (I41/amd): volume 27.06 Å³/atom (298 K, diffraction).", "Measured on Sn (I41/amd): volume 27.05 Å³/atom (diffraction)."], "structure": {"cell": {"a": 3.056}, "sites": [["Sn", "1a", 0, 0, 0]], "relaxed_in": "r²SCAN", "before_relaxation": {"source": "a calculated one from the Alexandria database", "space_group": "Pa-3", "cell": {"a": 6.1}, "sites": [["Sn", "8c", 0.1908, 0.1908, 0.1908]]}}, "notes_on_the_results": {"notes": ["DFT reaches this structure both by itself and after a learned potential has taken the relaxation's first steps. No distortion of lower symmetry was looked for, except any that an order of spins or orbitals brings, so the crystal may be unstable against one.", "The crystal's relaxation began in space group Pa-3 with 8 atoms in the primitive cell, and ended within 0.03 Å of the higher symmetry of space group Pm-3m.", "Another structure of this formula, a measured one (COD 9008568) in space group Fd-3m, lies 142 meV per atom below the crystal. That structure has a formation energy of 0.000 eV per atom and 35.6 Å³ per atom, and is listed with 2 atoms in its primitive cell. On its own mesh of k-points, that structure's gap is zero in r²SCAN.", "No moments survive from a start with parallel spins."]}, "run_times": {"relaxation_and_ground_state": ["The learned potential PET-MAD, first guess at the structure, which DFT may not use (8 atoms): 13 s on 4 vCPUs (AMD EPYC).", "r²SCAN single point, 3 runs (spin-polarised): from 4 s (1 atom, 500 k-points) to 7 s (8 atoms, 54 k-points) on 4 vCPUs (Intel Xeon), summing to 16 s.", "r²SCAN relaxation, 4 runs: from 5 s (1 atom, 3,456 k-points, 2 steps) to 22 s (8 atoms, 250 k-points, 8 steps) on 4 vCPUs (Intel Xeon), summing to 43 s.", "r²SCAN relaxation (8 atoms, 432 k-points, 4 steps): 5 s on 16 vCPUs (AMD EPYC).", "r²SCAN single point with band energies (1 atom, 1,458 k-points, bands at 248 k-points): 3 s on 4 vCPUs (Intel Xeon).", "r²SCAN single point with density of states (1 atom, 4,394 k-points): 5 s on 4 vCPUs (Intel Xeon).", "r²SCAN+SOC single point with density of states (1 atom, 4,394 k-points): 7 s on 4 vCPUs (Intel Xeon).", "Together these used 7.1 vCPU-minutes."]}}